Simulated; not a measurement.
{"formula": "CaNi2In", "space_group": "Pmma", "property": "electric field gradients and quadrupole couplings", "method": {"name": "r²SCAN", "program": "our DFT code", "known_error": "In our tests on 74 crystals, 83 quadrupole couplings of various elements lay typically 10% from the measured ones, and within 25% four times in five, though small ones can be far off."}, "notes": ["The gradients are for atoms at rest. Vzz is the tensor's principal value of largest size. A coupling is the size of eQVzz/h, for the isotope's tabulated quadrupole moment Q (Stone, IAEA, INDC(NDS)-0833, 2021). A site's number counts its element's sites in the structure's order.", "Spin–orbit coupling is left out, which can move the gradients at and beside In. In our tests it moved some heavy elements' by next to nothing, and Bi's in Bi₂Se₃ by over half."], "caution": "Some of these results are doubtful; see the notes after them.", "values": {"sites": {"Ca": {"Vzz_1e21_V_per_m2": 1.23, "asymmetry": 0.32, "isotope": "43Ca", "quadrupole_coupling_size_MHz": 1.21, "highest_NQR_line_MHz": 0.258}, "Ni1": {"Vzz_1e21_V_per_m2": 0.28, "asymmetry": 0.33, "isotope": "61Ni", "quadrupole_coupling_size_MHz": 1.1, "highest_NQR_line_MHz": 0.562}, "Ni2": {"Vzz_1e21_V_per_m2": 1.4, "asymmetry": 0.3, "isotope": "61Ni", "quadrupole_coupling_size_MHz": 5.5, "highest_NQR_line_MHz": 2.79}, "In": {"Vzz_1e21_V_per_m2": 7.43, "asymmetry": 0.89, "Vzz_axis": "along a", "isotope": "115In", "quadrupole_coupling_size_MHz": 139, "highest_NQR_line_MHz": 21.6}}}, "structure": {"cell": {"a": 5.054, "b": 4.01, "c": 7.077}, "sites": [["Ca", "2e", 0.25, 0, 0.2877], ["Ni", "2b", 0, 0.5, 0], ["Ni", "2e", 0.25, 0, 0.906], ["In", "2f", 0.25, 0.5, 0.6647]], "relaxed_in": "r²SCAN", "starting_structure": "a calculated one, made by putting other elements into a structure from the Materials Project or the Crystallography Open Database and relaxing it with the learned potential PET-OMat"}, "ground_state": {"method": "r²SCAN", "program": "our DFT code", "energy_above_hull_meV_per_atom": 7, "magnetic_order": "none"}, "notes_on_the_results": {"notes": ["By Löwdin's projections, In's p orbital along the axis of Vzz holds 0.78 electrons, and the two across it 0.84 each on average. These counts move charge from anions to cations, so they compare only between sites with like neighbours, and to about 0.03 electron. In our tests an imbalance of under 0.2 electron followed the gradient poorly.", "The gradient at Ni1 and Ni2 is less sure than the known error says. In our repeats of gradients over 0.3 × 10²¹ V/m² that passed our other checks, our DFT code's and VASP's sizes differed by over a quarter at 17 of 48 sites of Ni and 12 of 44 of Ir, against 4% of all others.", "At Ca, Ni1 and Ni2, a coarser mesh of k-points may change the gradient by up to a quarter, or by 0.04 × 10²¹ V/m² where it is small.", "Where the asymmetry is near 1, Vzz's sign and axis say little."]}, "run_times": {"this_property": ["Our DFT code, r²SCAN single point with electric field gradients, 2 runs (8 atoms): 15 s (1,296 k-points) and 46 s (2,560 k-points) on 16 vCPUs (AMD EPYC).", "Our DFT code, r²SCAN single point (8 atoms, 630 k-points): 42 s on 4 vCPUs (AMD EPYC).", "Together these used 19 vCPU-minutes."]}}